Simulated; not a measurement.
{"formula": "Cr(NH3)3Br3", "space_group": "P-1", "property": "band gap", "method": {"name": "HSE06, without phonons or spin–orbit coupling", "program": "dft", "known_error": "In our tests on 44 magnetic insulators of 3d metals, HSE06 missed the measured gap, mostly an edge of absorption, by 0.7 eV on average, and was usually too wide."}, "notes": ["The least direct gap is taken within one spin.", "Excitations within a partly filled d shell can absorb light far below this gap.", "Coordinates of k are in the reciprocal axes of the conventional cell.", "The remaining notes are on the crystal's structure and ground state.", "r²SCAN+U+rVV10 can choose the wrong magnetic order, or give one to a crystal that really has none."], "caution": "The crystal's structure or ground state is in some doubt; see the notes after the results.", "structure": {"cell": {"a": 5.852, "b": 6.802, "c": 9.905, "alpha": 85.6, "beta": 86.72, "gamma": 84.47}, "sites": [["Cr", "1a", 0, 0, 0], ["Cr", "1h", 0.5, 0.5, 0.5], ["N", "2i", 0.1979, 1.0068, 0.8172], ["N", "2i", 0.2042, 0.755, 0.079], ["N", "2i", 0.2593, 0.3327, 0.4296], ["H", "2i", 0.1311, 0.9342, 0.7446], ["H", "2i", 0.1361, 0.6242, 0.0709], ["H", "2i", 0.1246, 0.3103, 0.4976], ["H", "2i", 0.2285, 0.765, 0.1798], ["H", "2i", 0.2156, 0.1492, 0.7793], ["H", "2i", 0.1884, 0.3934, 0.3427], ["H", "2i", 0.3611, 0.9419, 0.8293], ["H", "2i", 0.3656, 0.7407, 0.0333], ["H", "2i", 0.3312, 0.1949, 0.409], ["Br", "2i", 0.2652, 0.8156, 0.4221], ["Br", "2i", 0.2585, 0.2227, 0.0915], ["Br", "2i", 0.2868, 0.5053, 0.7285]], "relaxed_in": "r²SCAN+U+rVV10 (U = 1 eV on Cr)", "starting_structure": "a measured one from the Crystallography Open Database"}, "values": {"band_gap_eV": 3.45, "gap_type": "between opposite spins", "valence_top_at": "zone-boundary point k = (0.5, 0, 0)", "conduction_bottom_at": "zone-boundary point k = (0.5, 0.5, 0)", "least_direct_gap_eV": 3.57, "least_direct_gap_at": "Γ", "sizes_of_the_largest_moments_within_atomic_spheres_μB": {"Cr": 2.61}}, "ground_state": {"method": "r²SCAN+U+rVV10", "program": "dft", "energy_above_hull_meV_per_atom": 0, "band_gap_eV": 2.5, "magnetic_order": "ferromagnetic", "kind_of_order_is_decided_in_this_method": false}, "notes_on_the_results": {"notes": ["The valence top is in the minority spin, and the conduction bottom in the other.", "The remaining notes are on the crystal's structure and ground state.", "The magnetic order is undecided, since the lowest states are too close to rank with confidence.", "The gap depends on the order: in r²SCAN+U+rVV10 and on the same k-points, another state, with opposed spins and no net moment, has a gap that is 0.05 eV wider."]}, "run_times": {"this_property": ["HSE06 single point with band energies (32 atoms, 18 k-points, bands at 7 k-points, spin-polarised): 43 s on 16 vCPUs (AMD EPYC)."]}}